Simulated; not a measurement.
{"material": "amorphous Ba₀.₈Nb₀.₂O₁.₃ on GaN", "family": "amorphous insulators on GaN and silicon carbide", "design": {"channel": "GaN", "host": "Ba", "guest": "Nb", "share": 0.2, "nitrogen": 0}, "what": "one periodic stack of amorphous Ba₀.₈Nb₀.₂O₁.₃ and GaN(0001), with two interfaces", "formula": "Ba32Ga120Nb8H18N120O61", "method": "Quenched from the melt with the learned potential PET-MAD, and partly relaxed in r²SCAN with the channel's inner planes held. The barriers use this stack's line-up, HSE06 edges for the channel, and dielectric-dependent PBE0 edges for the vibrating glass. The channel is two mirrored halves, whose backs are capped with hydrogen and face each other across a gap.", "check_against_measurements": {"summary": "Barriers for holes were compared with 18 photoemission values from three groups, mostly of simple oxides on GaN. A change of insulator within one group's values was 0.63 eV off, against 1.03 eV for predicting no change, but among the metal oxides alone it was hardly better than predicting no change. Barriers for electrons failed the same check (1.6 eV off, no better than no change), and oxynitrides, the interface's own dipole and the other properties are unchecked.", "properties": {"barrier for holes": {"bar": "missed, with an error in a change of 0.63 eV, where 0.5 was allowed and predicting no change gives 1.03", "least_change_taken_as_resolved": "0.65 eV"}}, "failed": {"barrier for electrons": "an error in a change of 1.63 eV, against a bar of 0.50 and 1.60 for predicting no change"}}, "known_limit": "Against 12 measured cases on GaN and SiC, ten of this method's conduction edges were within about 0.8 eV, as often high as low. MgO's was about 3 eV too low, and that of an oxide of Al and Ti 1.5 eV too high. So a change in the barrier for electrons between insulators was no better than predicting none.", "caveats": ["By our own rule, a cell is partly crystallised if its cations' strongest Bragg peak is over half a perfect crystal's. Glassy ones have 0.15 to 0.4 of it, and some lie between.", "The hybrid's gaps of these glasses can miss those of real films by about 2 eV either way. Silica's is 9.9 eV against a measured 8.9 (Afanas'ev and Stesmans, 2000), and MgO's barriers on GaN are 2.3 eV for holes and 0.1 for electrons, against a measured 1.2 and 2.8 (Supardan and colleagues, 2019)."], "quench_ps": 13.8, "partly_crystallised": false, "strongest_bragg_peak_of_the_cations": 0.452, "barriers_ev": {"electrons": 1.087, "holes": 0.366}, "r2scan_gap_at_one_k_point_ev": 2.101, "largest_force_left_ev_angstrom": 0.136, "structure_from_learned_potential": {"lattice_angstrom": [[9.567, 5.524, 0.0], [-9.567, 5.524, 0.0], [0.0, 0.0, 51.037]], "sites_fractional": [["Ga", 0.992, 0.4919, 0.5503], ["Ga", 0.1774, 0.8285, 0.5533], ["Ga", 0.9948, 0.9998, 0.5524], ["Ga", 0.1601, 0.3292, 0.5522], ["Ga", 0.3409, 0.663, 0.5508], ["Ga", 0.3276, 0.1613, 0.5519], ["Ga", 0.4963, 0.5025, 0.5433], ["Ga", 0.6619, 0.8517, 0.5479], ["Ga", 0.512, 0.9999, 0.5463], ["Ga", 0.6623, 0.3385, 0.5499], ["Ga", 0.8325, 0.667, 0.5528], ["Ga", 0.8122, 0.1491, 0.5466], ["N", 0.166, 0.6561, 0.539], ["N", 0.3384, 0.9983, 0.5384], ["N", 0.1625, 0.1641, 0.5385], ["N", 0.3257, 0.4929, 0.5363], ["N", 0.4914, 0.8275, 0.5343], ["N", 0.4942, 0.3333, 0.5373], ["N", 0.6661, 0.6756, 0.5397], ["N", 0.8352, 0.9976, 0.5349], ["N", 0.6632, 0.1768, 0.535], ["N", 0.8314, 0.5032, 0.5375], ["N", 0.0045, 0.8324, 0.5406], ["N", 0.9877, 0.3224, 0.5387], ["Ga", 0.1668, 0.6658, 0.5], ["Ga", 0.333, 0.9994, 0.4996], ["Ga", 0.1658, 0.1663, 0.5001], ["Ga", 0.3302, 0.499, 0.4982], ["Ga", 0.4984, 0.8319, 0.4972], ["Ga", 0.4988, 0.3309, 0.4985], ["Ga", 0.6691, 0.6695, 0.4989], ["Ga", 0.8351, 0.9999, 0.4976], ["Ga", 0.6665, 0.1685, 0.4975], ["Ga", 0.8335, 0.5007, 0.4993], ["Ga", 0.0015, 0.8338, 0.5008], ["Ga", 0.9992, 0.3324, 0.4995], ["N", 0.0, 0.5, 0.4863], ["N", 0.1667, 0.8333, 0.4863], ["N", 0.0, 0.0, 0.4863], ["N", 0.1667, 0.3333, 0.4863], ["N", 0.3333, 0.6667, 0.4863], ["N", 0.3333, 0.1667, 0.4863], ["N", 0.5, 0.5, 0.4863], ["N", 0.6667, 0.8333, 0.4863], ["N", 0.5, 0.0, 0.4863], ["N", 0.6667, 0.3333, 0.4863], ["N", 0.8333, 0.6667, 0.4863], ["N", 0.8333, 0.1667, 0.4863], ["Ga", 0.0, 0.5, 0.448], ["Ga", 0.1667, 0.8333, 0.448], ["Ga", 0.0, 0.0, 0.448], ["Ga", 0.1667, 0.3333, 0.448], ["Ga", 0.3333, 0.6667, 0.448], ["Ga", 0.3333, 0.1667, 0.448], ["Ga", 0.5, 0.5, 0.448], ["Ga", 0.6667, 0.8333, 0.448], ["Ga", 0.5, 0.0, 0.448], ["Ga", 0.6667, 0.3333, 0.448], ["Ga", 0.8333, 0.6667, 0.448], ["Ga", 0.8333, 0.1667, 0.448], ["N", 0.1667, 0.6667, 0.4354], ["N", 0.3333, 1.0, 0.4354], ["N", 0.1667, 0.1667, 0.4354], ["N", 0.3333, 0.5, 0.4354], ["N", 0.5, 0.8333, 0.4354], ["N", 0.5, 0.3333, 0.4354], ["N", 0.6667, 0.6667, 0.4354], ["N", 0.8333, 1.0, 0.4354], ["N", 0.6667, 0.1667, 0.4354], ["N", 0.8333, 0.5, 0.4354], ["N", 0.0, 0.8333, 0.4354], ["N", 1.0, 0.3333, 0.4354], ["Ga", 0.1667, 0.6667, 0.3971], ["Ga", 0.3333, 1.0, 0.3971], ["Ga", 0.1667, 0.1667, 0.3971], ["Ga", 0.3333, 0.5, 0.3971], ["Ga", 0.5, 0.8333, 0.3971], ["Ga", 0.5, 0.3333, 0.3971], ["Ga", 0.6667, 0.6667, 0.3971], ["Ga", 0.8333, 1.0, 0.3971], ["Ga", 0.6667, 0.1667, 0.3971], ["Ga", 0.8333, 0.5, 0.3971], ["Ga", 0.0, 0.8333, 0.3971], ["Ga", 1.0, 0.3333, 0.3971], ["N", 0.0, 0.5, 0.3845], ["N", 0.1667, 0.8333, 0.3845], ["N", 0.0, 0.0, 0.3845], ["N", 0.1667, 0.3333, 0.3845], ["N", 0.3333, 0.6667, 0.3845], ["N", 0.3333, 0.1667, 0.3845], ["N", 0.5, 0.5, 0.3845], ["N", 0.6667, 0.8333, 0.3845], ["N", 0.5, 0.0, 0.3845], ["N", 0.6667, 0.3333, 0.3845], ["N", 0.8333, 0.6667, 0.3845], ["N", 0.8333, 0.1667, 0.3845], ["Ga", 0.0, 0.5, 0.3462], ["Ga", 0.1667, 0.8333, 0.3462], ["Ga", 0.0, 0.0, 0.3462], ["Ga", 0.1667, 0.3333, 0.3462], ["Ga", 0.3333, 0.6667, 0.3462], ["Ga", 0.3333, 0.1667, 0.3462], ["Ga", 0.5, 0.5, 0.3462], ["Ga", 0.6667, 0.8333, 0.3462], ["Ga", 0.5, 0.0, 0.3462], ["Ga", 0.6667, 0.3333, 0.3462], ["Ga", 0.8333, 0.6667, 0.3462], ["Ga", 0.8333, 0.1667, 0.3462], ["N", 0.1667, 0.6667, 0.3337], ["N", 0.3333, 1.0, 0.3337], ["N", 0.1667, 0.1667, 0.3337], ["N", 0.3333, 0.5, 0.3337], ["N", 0.5, 0.8333, 0.3337], ["N", 0.5, 0.3333, 0.3337], ["N", 0.6667, 0.6667, 0.3337], ["N", 0.8333, 1.0, 0.3337], ["N", 0.6667, 0.1667, 0.3337], ["N", 0.8333, 0.5, 0.3337], ["N", 0.0, 0.8333, 0.3337], ["N", 1.0, 0.3333, 0.3337], ["H", 0.3333, 1.0, 0.3137], ["H", 0.1667, 0.1667, 0.3137], ["H", 0.3333, 0.5, 0.3137], ["H", 0.5, 0.8333, 0.3137], ["H", 0.6667, 0.6667, 0.3137], ["H", 0.6667, 0.1667, 0.3137], ["H", 0.8333, 0.5, 0.3137], ["H", 0.0, 0.8333, 0.3137], ["H", 1.0, 0.3333, 0.3137], ["Ga", 0.0062, 0.505, 0.9999], ["Ga", 0.167, 0.8383, 0.0067], ["Ga", 0.0063, 0.0004, 0.0001], ["Ga", 0.1856, 0.3352, 0.0006], ["Ga", 0.3351, 0.6685, 0.9992], ["Ga", 0.3328, 0.1858, 0.0023], ["Ga", 0.4855, 0.4814, 0.0027], ["Ga", 0.6676, 0.83, 0.996], ["Ga", 0.5021, 0.0104, 0.9957], ["Ga", 0.6688, 0.3386, 0.998], ["Ga", 0.834, 0.6633, 0.0001], ["Ga", 0.8374, 0.1701, 0.9978], ["N", 0.1724, 0.6731, 0.0131], ["N", 0.3338, 0.0101, 0.0109], ["N", 0.1619, 0.1654, 0.0154], ["N", 0.3356, 0.5086, 0.0143], ["N", 0.5021, 0.8395, 0.0096], ["N", 0.5075, 0.3315, 0.0153], ["N", 0.6611, 0.6582, 0.0105], ["N", 0.8339, 0.9975, 0.0106], ["N", 0.6691, 0.1705, 0.011], ["N", 0.8383, 0.4999, 0.0124], ["N", 0.9965, 0.8301, 0.0138], ["N", 0.012, 0.3382, 0.0104], ["Ga", 0.1675, 0.6656, 0.0516], ["Ga", 0.3364, 0.0034, 0.0509], ["Ga", 0.1656, 0.1664, 0.0523], ["Ga", 0.3331, 0.501, 0.0519], ["Ga", 0.5011, 0.8349, 0.0491], ["Ga", 0.5021, 0.3333, 0.0523], ["Ga", 0.6659, 0.6664, 0.05], ["Ga", 0.8329, 0.9997, 0.0495], ["Ga", 0.667, 0.1675, 0.0495], ["Ga", 0.8333, 0.4992, 0.0505], ["Ga", 0.998, 0.8331, 0.052], ["Ga", 0.0014, 0.3332, 0.0498], ["N", 0.0, 0.5, 0.0634], ["N", 0.1667, 0.8333, 0.0634], ["N", 0.0, 0.0, 0.0634], ["N", 0.1667, 0.3333, 0.0634], ["N", 0.3333, 0.6667, 0.0634], ["N", 0.3333, 0.1667, 0.0634], ["N", 0.5, 0.5, 0.0634], ["N", 0.6667, 0.8333, 0.0634], ["N", 0.5, 0.0, 0.0634], ["N", 0.6667, 0.3333, 0.0634], ["N", 0.8333, 0.6667, 0.0634], ["N", 0.8333, 0.1667, 0.0634], ["Ga", 0.0, 0.5, 0.1018], ["Ga", 0.1667, 0.8333, 0.1018], ["Ga", 0.0, 0.0, 0.1018], ["Ga", 0.1667, 0.3333, 0.1018], ["Ga", 0.3333, 0.6667, 0.1018], ["Ga", 0.3333, 0.1667, 0.1018], ["Ga", 0.5, 0.5, 0.1018], ["Ga", 0.6667, 0.8333, 0.1018], ["Ga", 0.5, 0.0, 0.1018], ["Ga", 0.6667, 0.3333, 0.1018], ["Ga", 0.8333, 0.6667, 0.1018], ["Ga", 0.8333, 0.1667, 0.1018], ["N", 0.1667, 0.6667, 0.1143], ["N", 0.3333, 1.0, 0.1143], ["N", 0.1667, 0.1667, 0.1143], ["N", 0.3333, 0.5, 0.1143], ["N", 0.5, 0.8333, 0.1143], ["N", 0.5, 0.3333, 0.1143], ["N", 0.6667, 0.6667, 0.1143], ["N", 0.8333, 1.0, 0.1143], ["N", 0.6667, 0.1667, 0.1143], ["N", 0.8333, 0.5, 0.1143], ["N", 0.0, 0.8333, 0.1143], ["N", 1.0, 0.3333, 0.1143], ["Ga", 0.1667, 0.6667, 0.1527], ["Ga", 0.3333, 1.0, 0.1527], ["Ga", 0.1667, 0.1667, 0.1527], ["Ga", 0.3333, 0.5, 0.1527], ["Ga", 0.5, 0.8333, 0.1527], ["Ga", 0.5, 0.3333, 0.1527], ["Ga", 0.6667, 0.6667, 0.1527], ["Ga", 0.8333, 1.0, 0.1527], ["Ga", 0.6667, 0.1667, 0.1527], ["Ga", 0.8333, 0.5, 0.1527], ["Ga", 0.0, 0.8333, 0.1527], ["Ga", 1.0, 0.3333, 0.1527], ["N", 0.0, 0.5, 0.1652], ["N", 0.1667, 0.8333, 0.1652], ["N", 0.0, 0.0, 0.1652], ["N", 0.1667, 0.3333, 0.1652], ["N", 0.3333, 0.6667, 0.1652], ["N", 0.3333, 0.1667, 0.1652], ["N", 0.5, 0.5, 0.1652], ["N", 0.6667, 0.8333, 0.1652], ["N", 0.5, 0.0, 0.1652], ["N", 0.6667, 0.3333, 0.1652], ["N", 0.8333, 0.6667, 0.1652], ["N", 0.8333, 0.1667, 0.1652], ["Ga", 0.0, 0.5, 0.2036], ["Ga", 0.1667, 0.8333, 0.2036], ["Ga", 0.0, 0.0, 0.2036], ["Ga", 0.1667, 0.3333, 0.2036], ["Ga", 0.3333, 0.6667, 0.2036], ["Ga", 0.3333, 0.1667, 0.2036], ["Ga", 0.5, 0.5, 0.2036], ["Ga", 0.6667, 0.8333, 0.2036], ["Ga", 0.5, 0.0, 0.2036], ["Ga", 0.6667, 0.3333, 0.2036], ["Ga", 0.8333, 0.6667, 0.2036], ["Ga", 0.8333, 0.1667, 0.2036], ["N", 0.1667, 0.6667, 0.2161], ["N", 0.3333, 1.0, 0.2161], ["N", 0.1667, 0.1667, 0.2161], ["N", 0.3333, 0.5, 0.2161], ["N", 0.5, 0.8333, 0.2161], ["N", 0.5, 0.3333, 0.2161], ["N", 0.6667, 0.6667, 0.2161], ["N", 0.8333, 1.0, 0.2161], ["N", 0.6667, 0.1667, 0.2161], ["N", 0.8333, 0.5, 0.2161], ["N", 0.0, 0.8333, 0.2161], ["N", 1.0, 0.3333, 0.2161], ["H", 0.3333, 1.0, 0.2361], ["H", 0.1667, 0.1667, 0.2361], ["H", 0.3333, 0.5, 0.2361], ["H", 0.5, 0.8333, 0.2361], ["H", 0.6667, 0.6667, 0.2361], ["H", 0.6667, 0.1667, 0.2361], ["H", 0.8333, 0.5, 0.2361], ["H", 0.0, 0.8333, 0.2361], ["H", 1.0, 0.3333, 0.2361], ["Ba", 0.7978, 0.6949, 0.6744], ["O", 0.3589, 0.3253, 0.6978], ["O", 0.3231, 0.1473, 0.587], ["O", 0.6612, 0.0055, 0.5718], ["Nb", 0.1632, 0.5174, 0.9368], ["O", 0.0436, 0.9281, 0.7886], ["Nb", 0.7256, 0.5094, 0.7415], ["Ba", 0.5137, 0.1339, 0.7325], ["O", 0.1138, 0.7943, 0.9249], ["O", 0.6558, 0.3377, 0.5857], ["O", 0.0544, 0.3683, 0.8548], ["O", 0.6974, 0.0205, 0.9043], ["Ba", 0.5034, 0.5176, 0.8002], ["O", 0.0507, 0.0301, 0.7384], ["Ba", 0.0113, 0.5531, 0.8723], ["O", 0.2664, 0.36, 0.8295], ["Ba", 0.6338, 0.7407, 0.6112], ["O", 0.1007, 0.3195, 0.6494], ["O", 0.2703, 0.6132, 0.9076], ["O", 0.1202, 0.411, 0.7161], ["Ba", 0.3696, 0.8495, 0.8578], ["O", 0.0371, 0.5562, 0.9647], ["O", 0.544, 0.0558, 0.6838], ["Ba", 0.2385, 0.3352, 0.8838], ["O", 0.3071, 0.6202, 0.9634], ["O", 0.1955, 0.6192, 0.8284], ["Ba", 0.9173, 0.3234, 0.683], ["O", 0.9217, 0.6109, 0.6343], ["O", 0.4193, 0.6707, 0.5833], ["Ba", 0.8515, 0.9879, 0.7985], ["O", 0.9603, 0.4703, 0.5878], ["Ba", 0.9099, 0.0441, 0.9363], ["O", 0.7343, 0.4015, 0.714], ["Ba", 0.3184, 0.3211, 0.6184], ["O", 0.8417, 0.1857, 0.9628], ["O", 0.6998, 0.9695, 0.6388], ["Ba", 0.9763, 0.8724, 0.8768], ["O", 0.4206, 0.8, 0.6567], ["Ba", 0.2642, 0.0671, 0.9381], ["O", 0.2596, 0.499, 0.7858], ["Ba", 0.6884, 0.2316, 0.8007], ["O", 0.9739, 0.3276, 0.8012], ["Nb", 0.648, 0.4227, 0.8628], ["Nb", 0.8203, 0.4783, 0.6084], ["Ba", 0.45, 0.8332, 0.7872], ["O", 0.9483, 0.0131, 0.8419], ["O", 0.3133, 0.1054, 0.7705], ["Ba", 0.6073, 0.5522, 0.9396], ["O", 0.1291, 0.0948, 0.9014], ["O", 0.6309, 0.7652, 0.7858], ["Ba", 0.0003, 0.7053, 0.8081], ["O", 0.4775, 0.0219, 0.9604], ["O", 0.6044, 0.7856, 0.692], ["Ba", 0.2653, 0.3118, 0.7422], ["O", 0.5443, 0.4208, 0.7544], ["O", 0.7384, 0.3289, 0.8744], ["O", 0.6653, 0.8063, 0.9604], ["O", 0.7989, 0.0614, 0.6907], ["Ba", 0.7593, 0.9104, 0.7327], ["Ba", 0.4954, 0.09, 0.6103], ["Ba", 0.0978, 0.1252, 0.6838], ["O", 0.0162, 0.8947, 0.6635], ["Nb", 0.9596, 0.6403, 0.9375], ["O", 0.8299, 0.5025, 0.7697], ["O", 0.2567, 0.9656, 0.7228], ["O", 0.6513, 0.3803, 0.964], ["O", 0.8271, 0.6032, 0.9118], ["Ba", 0.0694, 0.8971, 0.6137], ["O", 0.6321, 0.0544, 0.7639], ["Ba", 0.7994, 0.1209, 0.8616], ["Ba", 0.2632, 0.9034, 0.6749], ["O", 0.9472, 0.9966, 0.5869], ["O", 0.3388, 0.1153, 0.6453], ["Ba", 0.7178, 0.249, 0.9304], ["O", 0.1592, 0.3578, 0.5871], ["Nb", 0.6124, 0.936, 0.6716], ["O", 0.8662, 0.6824, 0.9641], ["O", 0.1479, 0.7783, 0.7649], ["Ba", 0.5368, 0.3121, 0.6701], ["Ba", 0.21, 0.6072, 0.6121], ["O", 0.1656, 0.8685, 0.8477], ["O", 0.3405, 0.3345, 0.9779], ["Ba", 0.3637, 0.546, 0.6804], ["Ba", 0.499, 0.8451, 0.9335], ["O", 0.213, 0.8139, 0.588], ["O", 0.5271, 0.4282, 0.888], ["Nb", 0.1457, 0.4299, 0.82], ["O", 0.5432, 0.5364, 0.6446], ["O", 0.5681, 0.9985, 0.8279], ["O", 0.9865, 0.4861, 0.9197], ["Ba", 0.219, 0.0977, 0.8227], ["Ba", 0.0729, 0.5094, 0.7557], ["O", 0.5484, 0.3329, 0.8325], ["O", 0.1448, 0.3477, 0.9338], ["O", 0.0744, 0.0152, 0.9673], ["O", 0.7851, 0.6841, 0.7274], ["Nb", 0.157, 0.9536, 0.7551], ["Ba", 0.919, 0.1906, 0.6123], ["O", 0.7523, 0.3265, 0.6322], ["O", 0.7987, 0.5908, 0.8504], ["O", 0.8044, 0.6351, 0.5888]]}, "structure_after_r2scan": {"lattice_angstrom": [[9.567, 5.524, 0.0], [-9.567, 5.524, 0.0], [0.0, 0.0, 51.037]], "sites_fractional": [["Ga", 0.9929, 0.4902, 0.5503], ["Ga", 0.1807, 0.8303, 0.5533], ["Ga", 0.9953, 0.9993, 0.5524], ["Ga", 0.1608, 0.3282, 0.5521], ["Ga", 0.3426, 0.6624, 0.5505], ["Ga", 0.3299, 0.1626, 0.5518], ["Ga", 0.4967, 0.5034, 0.5446], ["Ga", 0.6617, 0.8502, 0.5487], ["Ga", 0.5126, 0.9992, 0.5465], ["Ga", 0.6656, 0.3361, 0.5506], ["Ga", 0.8331, 0.6655, 0.553], ["Ga", 0.8127, 0.1484, 0.5468], ["N", 0.1671, 0.6563, 0.5392], ["N", 0.3403, 0.9997, 0.5381], ["N", 0.1637, 0.1634, 0.5383], ["N", 0.3263, 0.4918, 0.5361], ["N", 0.4929, 0.8277, 0.5342], ["N", 0.4984, 0.3355, 0.5379], ["N", 0.6677, 0.6751, 0.5399], ["N", 0.8347, 0.9964, 0.535], ["N", 0.6639, 0.1748, 0.5348], ["N", 0.8327, 0.5025, 0.5376], ["N", 0.0055, 0.8316, 0.5407], ["N", 0.9885, 0.3214, 0.5384], ["Ga", 0.1669, 0.6657, 0.5002], ["Ga", 0.3335, 0.9997, 0.4996], ["Ga", 0.1659, 0.1662, 0.5001], ["Ga", 0.3306, 0.4987, 0.4983], ["Ga", 0.4987, 0.8322, 0.4973], ["Ga", 0.4994, 0.3316, 0.4991], ["Ga", 0.6691, 0.6695, 0.4993], ["Ga", 0.8349, 0.9998, 0.4978], ["Ga", 0.6665, 0.1684, 0.4975], ["Ga", 0.8335, 0.5006, 0.4995], ["Ga", 0.0015, 0.8336, 0.501], ["Ga", 0.9991, 0.332, 0.4996], ["N", 0.0, 0.5, 0.4863], ["N", 0.1667, 0.8333, 0.4863], ["N", 0.0, 0.0, 0.4863], ["N", 0.1667, 0.3333, 0.4863], ["N", 0.3333, 0.6667, 0.4863], ["N", 0.3333, 0.1667, 0.4863], ["N", 0.5, 0.5, 0.4863], ["N", 0.6667, 0.8333, 0.4863], ["N", 0.5, 0.0, 0.4863], ["N", 0.6667, 0.3333, 0.4863], ["N", 0.8333, 0.6667, 0.4863], ["N", 0.8333, 0.1667, 0.4863], ["Ga", 0.0, 0.5, 0.448], ["Ga", 0.1667, 0.8333, 0.448], ["Ga", 0.0, 0.0, 0.448], ["Ga", 0.1667, 0.3333, 0.448], ["Ga", 0.3333, 0.6667, 0.448], ["Ga", 0.3333, 0.1667, 0.448], ["Ga", 0.5, 0.5, 0.448], ["Ga", 0.6667, 0.8333, 0.448], ["Ga", 0.5, 0.0, 0.448], ["Ga", 0.6667, 0.3333, 0.448], ["Ga", 0.8333, 0.6667, 0.448], ["Ga", 0.8333, 0.1667, 0.448], ["N", 0.1667, 0.6667, 0.4354], ["N", 0.3333, 1.0, 0.4354], ["N", 0.1667, 0.1667, 0.4354], ["N", 0.3333, 0.5, 0.4354], ["N", 0.5, 0.8333, 0.4354], ["N", 0.5, 0.3333, 0.4354], ["N", 0.6667, 0.6667, 0.4354], ["N", 0.8333, 1.0, 0.4354], ["N", 0.6667, 0.1667, 0.4354], ["N", 0.8333, 0.5, 0.4354], ["N", 0.0, 0.8333, 0.4354], ["N", 1.0, 0.3333, 0.4354], ["Ga", 0.1667, 0.6667, 0.3971], ["Ga", 0.3333, 1.0, 0.3971], ["Ga", 0.1667, 0.1667, 0.3971], ["Ga", 0.3333, 0.5, 0.3971], ["Ga", 0.5, 0.8333, 0.3971], ["Ga", 0.5, 0.3333, 0.3971], ["Ga", 0.6667, 0.6667, 0.3971], ["Ga", 0.8333, 1.0, 0.3971], ["Ga", 0.6667, 0.1667, 0.3971], ["Ga", 0.8333, 0.5, 0.3971], ["Ga", 0.0, 0.8333, 0.3971], ["Ga", 1.0, 0.3333, 0.3971], ["N", 0.0, 0.5, 0.3845], ["N", 0.1667, 0.8333, 0.3845], ["N", 0.0, 0.0, 0.3845], ["N", 0.1667, 0.3333, 0.3845], ["N", 0.3333, 0.6667, 0.3845], ["N", 0.3333, 0.1667, 0.3845], ["N", 0.5, 0.5, 0.3845], ["N", 0.6667, 0.8333, 0.3845], ["N", 0.5, 0.0, 0.3845], ["N", 0.6667, 0.3333, 0.3845], ["N", 0.8333, 0.6667, 0.3845], ["N", 0.8333, 0.1667, 0.3845], ["Ga", 0.0, 0.5, 0.3462], ["Ga", 0.1667, 0.8333, 0.3462], ["Ga", 0.0, 0.0, 0.3462], ["Ga", 0.1667, 0.3333, 0.3462], ["Ga", 0.3333, 0.6667, 0.3462], ["Ga", 0.3333, 0.1667, 0.3462], ["Ga", 0.5, 0.5, 0.3462], ["Ga", 0.6667, 0.8333, 0.3462], ["Ga", 0.5, 0.0, 0.3462], ["Ga", 0.6667, 0.3333, 0.3462], ["Ga", 0.8333, 0.6667, 0.3462], ["Ga", 0.8333, 0.1667, 0.3462], ["N", 0.1667, 0.6667, 0.3337], ["N", 0.3333, 1.0, 0.3337], ["N", 0.1667, 0.1667, 0.3337], ["N", 0.3333, 0.5, 0.3337], ["N", 0.5, 0.8333, 0.3337], ["N", 0.5, 0.3333, 0.3337], ["N", 0.6667, 0.6667, 0.3337], ["N", 0.8333, 1.0, 0.3337], ["N", 0.6667, 0.1667, 0.3337], ["N", 0.8333, 0.5, 0.3337], ["N", 0.0, 0.8333, 0.3337], ["N", 1.0, 0.3333, 0.3337], ["H", 0.3333, 1.0, 0.3137], ["H", 0.1667, 0.1667, 0.3137], ["H", 0.3333, 0.5, 0.3137], ["H", 0.5, 0.8333, 0.3137], ["H", 0.6667, 0.6667, 0.3137], ["H", 0.6667, 0.1667, 0.3137], ["H", 0.8333, 0.5, 0.3137], ["H", 0.0, 0.8333, 0.3137], ["H", 1.0, 0.3333, 0.3137], ["Ga", 0.0057, 0.5051, 0.9996], ["Ga", 0.1668, 0.8387, 0.0061], ["Ga", 0.0065, 0.0014, 0.9998], ["Ga", 0.1847, 0.3353, 0.0004], ["Ga", 0.3343, 0.6677, 0.9991], ["Ga", 0.3332, 0.186, 0.0023], ["Ga", 0.4849, 0.4815, 0.0023], ["Ga", 0.667, 0.8298, 0.9958], ["Ga", 0.5017, 0.0107, 0.9958], ["Ga", 0.668, 0.3388, 0.9978], ["Ga", 0.8345, 0.6639, 0.0001], ["Ga", 0.8363, 0.1691, 0.9976], ["N", 0.172, 0.6732, 0.0129], ["N", 0.3335, 0.0104, 0.0111], ["N", 0.1626, 0.1664, 0.0154], ["N", 0.3351, 0.508, 0.0143], ["N", 0.5015, 0.839, 0.0096], ["N", 0.5074, 0.3324, 0.0153], ["N", 0.6611, 0.6582, 0.0104], ["N", 0.8337, 0.9973, 0.0107], ["N", 0.6692, 0.1711, 0.011], ["N", 0.8381, 0.5001, 0.0123], ["N", 0.9969, 0.831, 0.0137], ["N", 0.0111, 0.3381, 0.0103], ["Ga", 0.1675, 0.6658, 0.0513], ["Ga", 0.3361, 0.0033, 0.0507], ["Ga", 0.1655, 0.1666, 0.0522], ["Ga", 0.3331, 0.501, 0.0517], ["Ga", 0.501, 0.8349, 0.049], ["Ga", 0.5021, 0.3335, 0.0522], ["Ga", 0.6657, 0.6661, 0.0498], ["Ga", 0.8328, 0.9996, 0.0494], ["Ga", 0.667, 0.1677, 0.0494], ["Ga", 0.8331, 0.4991, 0.0504], ["Ga", 0.9981, 0.8332, 0.0517], ["Ga", 0.0014, 0.3331, 0.0496], ["N", 0.0, 0.5, 0.0634], ["N", 0.1667, 0.8333, 0.0634], ["N", 0.0, 0.0, 0.0634], ["N", 0.1667, 0.3333, 0.0634], ["N", 0.3333, 0.6667, 0.0634], ["N", 0.3333, 0.1667, 0.0634], ["N", 0.5, 0.5, 0.0634], ["N", 0.6667, 0.8333, 0.0634], ["N", 0.5, 0.0, 0.0634], ["N", 0.6667, 0.3333, 0.0634], ["N", 0.8333, 0.6667, 0.0634], ["N", 0.8333, 0.1667, 0.0634], ["Ga", 0.0, 0.5, 0.1018], ["Ga", 0.1667, 0.8333, 0.1018], ["Ga", 0.0, 0.0, 0.1018], ["Ga", 0.1667, 0.3333, 0.1018], ["Ga", 0.3333, 0.6667, 0.1018], ["Ga", 0.3333, 0.1667, 0.1018], ["Ga", 0.5, 0.5, 0.1018], ["Ga", 0.6667, 0.8333, 0.1018], ["Ga", 0.5, 0.0, 0.1018], ["Ga", 0.6667, 0.3333, 0.1018], ["Ga", 0.8333, 0.6667, 0.1018], ["Ga", 0.8333, 0.1667, 0.1018], ["N", 0.1667, 0.6667, 0.1143], ["N", 0.3333, 1.0, 0.1143], ["N", 0.1667, 0.1667, 0.1143], ["N", 0.3333, 0.5, 0.1143], ["N", 0.5, 0.8333, 0.1143], ["N", 0.5, 0.3333, 0.1143], ["N", 0.6667, 0.6667, 0.1143], ["N", 0.8333, 1.0, 0.1143], ["N", 0.6667, 0.1667, 0.1143], ["N", 0.8333, 0.5, 0.1143], ["N", 0.0, 0.8333, 0.1143], ["N", 1.0, 0.3333, 0.1143], ["Ga", 0.1667, 0.6667, 0.1527], ["Ga", 0.3333, 1.0, 0.1527], ["Ga", 0.1667, 0.1667, 0.1527], ["Ga", 0.3333, 0.5, 0.1527], ["Ga", 0.5, 0.8333, 0.1527], ["Ga", 0.5, 0.3333, 0.1527], ["Ga", 0.6667, 0.6667, 0.1527], ["Ga", 0.8333, 1.0, 0.1527], ["Ga", 0.6667, 0.1667, 0.1527], ["Ga", 0.8333, 0.5, 0.1527], ["Ga", 0.0, 0.8333, 0.1527], ["Ga", 1.0, 0.3333, 0.1527], ["N", 0.0, 0.5, 0.1652], ["N", 0.1667, 0.8333, 0.1652], ["N", 0.0, 0.0, 0.1652], ["N", 0.1667, 0.3333, 0.1652], ["N", 0.3333, 0.6667, 0.1652], ["N", 0.3333, 0.1667, 0.1652], ["N", 0.5, 0.5, 0.1652], ["N", 0.6667, 0.8333, 0.1652], ["N", 0.5, 0.0, 0.1652], ["N", 0.6667, 0.3333, 0.1652], ["N", 0.8333, 0.6667, 0.1652], ["N", 0.8333, 0.1667, 0.1652], ["Ga", 0.0, 0.5, 0.2036], ["Ga", 0.1667, 0.8333, 0.2036], ["Ga", 0.0, 0.0, 0.2036], ["Ga", 0.1667, 0.3333, 0.2036], ["Ga", 0.3333, 0.6667, 0.2036], ["Ga", 0.3333, 0.1667, 0.2036], ["Ga", 0.5, 0.5, 0.2036], ["Ga", 0.6667, 0.8333, 0.2036], ["Ga", 0.5, 0.0, 0.2036], ["Ga", 0.6667, 0.3333, 0.2036], ["Ga", 0.8333, 0.6667, 0.2036], ["Ga", 0.8333, 0.1667, 0.2036], ["N", 0.1667, 0.6667, 0.2161], ["N", 0.3333, 1.0, 0.2161], ["N", 0.1667, 0.1667, 0.2161], ["N", 0.3333, 0.5, 0.2161], ["N", 0.5, 0.8333, 0.2161], ["N", 0.5, 0.3333, 0.2161], ["N", 0.6667, 0.6667, 0.2161], ["N", 0.8333, 1.0, 0.2161], ["N", 0.6667, 0.1667, 0.2161], ["N", 0.8333, 0.5, 0.2161], ["N", 0.0, 0.8333, 0.2161], ["N", 1.0, 0.3333, 0.2161], ["H", 0.3333, 1.0, 0.2361], ["H", 0.1667, 0.1667, 0.2361], ["H", 0.3333, 0.5, 0.2361], ["H", 0.5, 0.8333, 0.2361], ["H", 0.6667, 0.6667, 0.2361], ["H", 0.6667, 0.1667, 0.2361], ["H", 0.8333, 0.5, 0.2361], ["H", 0.0, 0.8333, 0.2361], ["H", 1.0, 0.3333, 0.2361], ["Ba", 0.7764, 0.676, 0.6751], ["O", 0.3514, 0.3188, 0.6976], ["O", 0.3294, 0.1531, 0.5868], ["O", 0.6611, 0.004, 0.5722], ["Nb", 0.1636, 0.5196, 0.9365], ["O", 0.033, 0.9201, 0.7881], ["Nb", 0.7161, 0.501, 0.7409], ["Ba", 0.4956, 0.1279, 0.7313], ["O", 0.1262, 0.8045, 0.9278], ["O", 0.6729, 0.3283, 0.5861], ["O", 0.0516, 0.3683, 0.8535], ["O", 0.6977, 0.0244, 0.9041], ["Ba", 0.5007, 0.5145, 0.7991], ["O", 0.0325, 0.029, 0.7393], ["Ba", 0.0117, 0.5547, 0.871], ["O", 0.2655, 0.3611, 0.8285], ["Ba", 0.6278, 0.7411, 0.6132], ["O", 0.0929, 0.3039, 0.6495], ["O", 0.2735, 0.6133, 0.9074], ["O", 0.1232, 0.4226, 0.7143], ["Ba", 0.371, 0.8485, 0.8561], ["O", 0.0331, 0.5511, 0.9643], ["O", 0.5174, 0.0379, 0.6835], ["Ba", 0.2384, 0.3395, 0.8829], ["O", 0.3062, 0.6198, 0.9634], ["O", 0.1965, 0.6196, 0.8271], ["Ba", 0.9146, 0.3204, 0.6817], ["O", 0.9772, 0.624, 0.6293], ["O", 0.4264, 0.6677, 0.5822], ["Ba", 0.8436, 0.982, 0.7975], ["O", 0.9631, 0.4643, 0.5872], ["Ba", 0.9082, 0.0408, 0.9351], ["O", 0.7238, 0.3955, 0.7129], ["Ba", 0.31, 0.3153, 0.6192], ["O", 0.8371, 0.1778, 0.9626], ["O", 0.6846, 0.9791, 0.6378], ["Ba", 0.9796, 0.8736, 0.8762], ["O", 0.4096, 0.7888, 0.6547], ["Ba", 0.2708, 0.0831, 0.9383], ["O", 0.257, 0.4991, 0.7845], ["Ba", 0.6828, 0.2266, 0.7987], ["O", 0.9726, 0.3275, 0.7999], ["Nb", 0.6476, 0.4228, 0.8618], ["Nb", 0.8322, 0.4876, 0.6085], ["Ba", 0.44, 0.8263, 0.7858], ["O", 0.9469, 0.0122, 0.8412], ["O", 0.3011, 0.1028, 0.7691], ["Ba", 0.6135, 0.5563, 0.939], ["O", 0.1322, 0.0975, 0.9007], ["O", 0.6237, 0.7619, 0.7838], ["Ba", 0.9979, 0.7003, 0.807], ["O", 0.4756, 0.023, 0.9608], ["O", 0.5961, 0.779, 0.6901], ["Ba", 0.2561, 0.3099, 0.7418], ["O", 0.536, 0.4096, 0.7544], ["O", 0.7393, 0.3316, 0.874], ["O", 0.6624, 0.8047, 0.9603], ["O", 0.7783, 0.0575, 0.6903], ["Ba", 0.7432, 0.9035, 0.7324], ["Ba", 0.4851, 0.077, 0.6104], ["Ba", 0.0923, 0.1082, 0.6845], ["O", 0.9907, 0.8762, 0.6627], ["Nb", 0.9666, 0.6486, 0.9375], ["O", 0.8248, 0.4981, 0.7686], ["O", 0.2318, 0.9679, 0.7203], ["O", 0.6488, 0.3769, 0.9636], ["O", 0.8399, 0.6257, 0.9114], ["Ba", 0.0741, 0.9002, 0.6145], ["O", 0.6171, 0.0473, 0.7623], ["Ba", 0.8008, 0.1222, 0.8605], ["Ba", 0.2429, 0.8806, 0.674], ["O", 0.9484, 0.9967, 0.5868], ["O", 0.3174, 0.0959, 0.645], ["Ba", 0.7225, 0.2511, 0.9301], ["O", 0.1594, 0.3546, 0.5869], ["Nb", 0.6002, 0.9322, 0.671], ["O", 0.867, 0.6819, 0.9644], ["O", 0.144, 0.7797, 0.7631], ["Ba", 0.5237, 0.2977, 0.6695], ["Ba", 0.2107, 0.6135, 0.6123], ["O", 0.164, 0.8662, 0.8466], ["O", 0.3409, 0.3342, 0.9775], ["Ba", 0.3508, 0.5376, 0.68], ["Ba", 0.4965, 0.8478, 0.9334], ["O", 0.2291, 0.8267, 0.5875], ["O", 0.5291, 0.4307, 0.8873], ["Nb", 0.1446, 0.4302, 0.8185], ["O", 0.5384, 0.5291, 0.6442], ["O", 0.571, 0.996, 0.8266], ["O", 0.99, 0.4963, 0.9189], ["Ba", 0.2108, 0.0953, 0.8218], ["Ba", 0.0689, 0.511, 0.7546], ["O", 0.5478, 0.3307, 0.8318], ["O", 0.1379, 0.3474, 0.9331], ["O", 0.0731, 0.0177, 0.967], ["O", 0.7718, 0.6751, 0.7272], ["Nb", 0.1434, 0.9518, 0.7543], ["Ba", 0.9174, 0.1885, 0.6116], ["O", 0.7543, 0.3608, 0.6364], ["O", 0.7966, 0.5911, 0.8494], ["O", 0.8034, 0.6316, 0.5894]]}, "definitions": "The barrier for holes is the channel's valence edge less the insulator's, and that for electrons is the insulator's conduction edge less the channel's. By our own rule, the glass's valence edge passes over one filled level for every 20 anions, which in oxides usually puts it 0.2 to 0.7 eV under the highest, and with nitrogen can put it further. Its conduction edge passes over up to as many empty levels that are spread over fewer than ten atoms.", "run_times": ["r²SCAN and HSE06 on the channel's crystal (4 atoms): 11 s on 16 vCPUs (Intel Xeon).", "melt, quench and vibrations of the glass with PET-MAD, 6 runs (92 atoms): 1,132 to 1,307 s each on 4 vCPUs (Intel Xeon).", "r²SCAN relaxation of the glass in the DFT code, 6 runs (92 atoms): 484 to 1,802 s each on 16 vCPUs (Intel Xeon).", "levels of the glass in the DFT code, once with HSE06 and twice with dielectric-dependent PBE0, 6 runs (92 atoms): 371 to 509 s each on 16 vCPUs (Intel Xeon).", "melt and quench of the insulator on the channel with PET-MAD, 10 runs (269 atoms): 1,080 to 2,506 s each on 16 vCPUs (AMD EPYC).", "r²SCAN relaxation of the stack in the DFT code, 10 runs (359 atoms): 585 to 1,638 s each on 16 vCPUs (Intel Xeon)."]}